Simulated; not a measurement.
{"formula": "Ca7CoN6", "space_group": "Pbcn", "property": "electric field gradients and quadrupole couplings", "method": {"name": "r²SCAN", "program": "dft", "known_error": "In our tests on 74 crystals, none a known magnet or with a U, 83 quadrupole couplings lay typically 10% from the measured ones, but small ones can be far off, and in four salts with nearly degenerate d orbitals Fe's Mössbauer splittings were mostly 1.6 to 3 times too large."}, "notes": ["The gradients are for atoms at rest. Vzz is the tensor's principal value of largest size. A coupling is the size of eQVzz/h, for the isotope's tabulated quadrupole moment Q (Stone, IAEA, INDC(NDS)-0833, 2021). A site's number counts its element's sites in the structure's order.", "The gradients are those of the magnetic state, whose order, uneven filling of the orbitals or slight distortion can give a site a gradient or an asymmetry that the structure's symmetry forbids. Where it makes a site's atoms differ, the largest is given. An NQR line leaves out the hyperfine field of that order, which would split it.", "The remaining notes are on the crystal's structure and ground state.", "r²SCAN can choose the wrong magnetic order, or give one to a crystal that really has none."], "caution": "Some of these results are doubtful; see the notes after them.", "structure": {"cell": {"a": 10.787, "b": 6.153, "c": 12.994}, "sites": [["Ca", "4c", 0, 0.0643, 0.25], ["Ca", "8d", 0.039, 0.2298, 0.5262], ["Ca", "8d", 0.1997, 0.3975, 0.1189], ["Ca", "8d", 0.2284, 0.3581, 0.8739], ["Co", "4c", 0, 0.5721, 0.25], ["N", "8d", 0.0482, 0.3923, 0.3602], ["N", "8d", 0.1342, 0.2473, 0.7095], ["N", "8d", 0.1663, 0.0962, 0.9963]], "relaxed_in": "r²SCAN", "starting_structure": "a calculated one from the Materials Project"}, "values": {"sites": {"Ca1": {"Vzz_1e21_V_per_m2": -6.47, "asymmetry": 0.15, "isotope": "43Ca", "quadrupole_coupling_size_MHz": 6.38, "highest_NQR_line_MHz": 1.36}, "Ca2": {"Vzz_1e21_V_per_m2": -3.24, "asymmetry": 0.99, "isotope": "43Ca", "quadrupole_coupling_size_MHz": 3.2, "highest_NQR_line_MHz": 0.612}, "Ca3": {"Vzz_1e21_V_per_m2": 3.18, "asymmetry": 0.29, "isotope": "43Ca", "quadrupole_coupling_size_MHz": 3.14, "highest_NQR_line_MHz": 0.667}, "Ca4": {"Vzz_1e21_V_per_m2": -4.62, "asymmetry": 0.52, "isotope": "43Ca", "quadrupole_coupling_size_MHz": 4.56, "highest_NQR_line_MHz": 0.95}, "Co": {"Vzz_1e21_V_per_m2": -1.68, "asymmetry": 0.91, "Vzz_axis": "at 47° to its shortest bond (to N)", "isotope": "59Co", "quadrupole_coupling_size_MHz": 17.1, "highest_NQR_line_MHz": 3.34}, "N1": {"Vzz_1e21_V_per_m2": 1.38, "asymmetry": 0.3, "isotope": "14N", "quadrupole_coupling_size_MHz": 0.684, "highest_NQR_line_MHz": 0.563}, "N2": {"Vzz_1e21_V_per_m2": 1.3, "asymmetry": 0.62, "isotope": "14N", "quadrupole_coupling_size_MHz": 0.643, "highest_NQR_line_MHz": 0.581}, "N3": {"Vzz_1e21_V_per_m2": -1.97, "asymmetry": 0.59, "isotope": "14N", "quadrupole_coupling_size_MHz": 0.973, "highest_NQR_line_MHz": 0.872}}}, "ground_state": {"method": "r²SCAN", "program": "dft", "energy_above_hull_meV_per_atom": 74, "magnetic_order": "antiferromagnetic"}, "notes_on_the_results": {"notes": ["By Löwdin's projections, Co's d orbitals hold 7.15 electrons, and dxy + dx²−y² − (dxz + dyz)/2 − dz² is −0.05, with z along the axis of Vzz. These counts move charge from anions to cations, so they compare only between sites with like neighbours, and to about 0.03 electron. A positive imbalance makes Vzz more positive, but uneven p orbitals, which aren't counted, often outweigh it.", "Where the asymmetry is near 1, Vzz's sign and axis say little.", "The remaining notes are on the crystal's structure and ground state.", "Without a U, the gap in r²SCAN of a compound with moments on an open d shell can be several times too narrow."]}, "run_times": {"this_property": ["r²SCAN single point with electric field gradients (56 atoms, 54 k-points, spin-polarised): 2.4 min on 16 vCPUs (Intel Xeon).", "r²SCAN single point (56 atoms, 54 k-points, spin-polarised): 4.8 min on 16 vCPUs (Intel Xeon).", "Together these used 1.9 vCPU-hours."]}}